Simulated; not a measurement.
{"formula": "MgCrF6", "space_group": "R-3", "property": "surface energy and band edges", "of": {"face": "(0 0 0 1)", "termination": "half a plane of Mg, with 3 F at 1.14 Å beneath it as cut"}, "method": {"name": "r²SCAN+U (U = 1 eV on Cr) on a slab", "program": "dft"}, "notes": ["The cut leaves half of one plane on each side, and a face that ends in a whole plane can have very different values.", "The cut breaks 13.7 Mg–F (1.98 Å) bonds per nm², for the two new faces together.", "In the slab's middle, the orbitals that have a U started from the crystal's own filling. Near its faces they went on from a thinner slab's, which had started from that too. The free atoms were slightly shaken. The outer ions' other fillings weren't searched, and one may lie lower.", "The slab is bare and stoichiometric. A learned potential (PET-OMat) chose its cut and starting positions, from which r²SCAN+U relaxed it, with its middle held.", "The remaining notes are on the crystal's structure and ground state.", "In our tests on five chlorides and bromides, the gap in r²SCAN with a U was up to 1.5 eV too narrow. We have tested no fluoride, whose gap may be several eV too narrow.", "r²SCAN+U can choose the wrong magnetic order, or give one to a crystal that really has none."], "caution": "Some of these results are doubtful; see the notes after them.", "structure": {"cell": {"a": 5.019, "c": 13.201}, "sites": [["Mg", "3a", 0, 0, 0], ["Cr", "3b", 0, 0, 0.5], ["F", "18f", 0.0164, 0.3967, 0.2468]], "relaxed_in": "r²SCAN+U (U = 1 eV on Cr)", "starting_structure": "a measured one from the Crystallography Open Database", "slab": {"atoms": 80, "thickness_A": 22.0, "surface_cell": {"a": 5.02, "b": 8.69, "gamma": 90.0}}}, "values": {"surface_energy_J_per_m2": null, "ionisation_energy_eV": null, "electron_affinity_eV": null}, "ground_state": {"method": "r²SCAN+U", "program": "dft", "energy_above_hull_meV_per_atom": 0, "magnetic_order": "ferromagnetic"}, "notes_on_the_results": {"notes": ["The slab, or the cell that it's set against, may not have kept the crystal's state of spins and orbitals, since the slab has under a quarter of that cell's gap. So its figures are unreliable, and none is given as a value."], "on_the_method": {"known_error": "None applies, since it gives no value."}}, "run_times": {"this_property": ["The learned potential PET-OMat, first guess at the structure, which DFT may not use (8 atoms): 9 s on 4 vCPUs (AMD EPYC).", "The learned potential PET-OMat, screening and relaxations of candidate slabs, 3 runs (at most 96 atoms): from 90 s (1 face) to 4.8 min (14 faces) on 16 vCPUs, summing to 8.2 min.", "r²SCAN+U relaxation in a fixed cell, 12 runs (spin-polarised): from 8 s (8 atoms, 112 k-points, 5 steps) to 7.6 min (80 atoms, 15 k-points, cell with vacuum, 6 steps) on 16 vCPUs (AMD EPYC), summing to 27 min.", "r²SCAN+U single point, 2 runs (8 atoms, spin-polarised): 14 s (112 k-points) and 31 s (360 k-points) on 4 vCPUs (AMD EPYC).", "r²SCAN+U single point, 12 runs (spin-polarised): from 9 s (16 atoms, 72 k-points) to 3.6 min (80 atoms, 24 k-points, cell with vacuum) on 16 vCPUs (AMD EPYC), summing to 14 min.", "r²SCAN+U single point with band energies, 3 runs (spin-polarised, cell with vacuum): from 2.5 min (40 atoms, 36 k-points, bands at 38 k-points) to 6.1 min (80 atoms, 24 k-points, bands at 29 k-points) on 16 vCPUs (AMD EPYC), summing to 14 min.", "r²SCAN+U single point with band energies (8 atoms, 4×4×4 k-mesh, bands at 1 k-point, spin-polarised): 8 s on 4 vCPUs (AMD EPYC).", "HSE06 single point with band energies (8 atoms, 4×4×4 k-mesh, bands at 1 k-point, spin-polarised): 12 s on 16 vCPUs (AMD EPYC).", "HSE06 single point, with its SCF unconverged (24 atoms, 16 k-points, spin-polarised, cell with vacuum): 3.5 min on 16 vCPUs (AMD EPYC).", "HSE06 single point, 2 runs (spin-polarised, cell with vacuum): 69 min (24 atoms, 16 k-points) and 86 min (48 atoms, 8 k-points) on 16 vCPUs (AMD EPYC).", "Together these used 59 vCPU-hours.", "These runs were for 3 cuts of its faces together."]}}